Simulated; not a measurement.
{"formula": "Sr(IO3)2·H2O", "space_group": "C2/c", "property": "Seebeck coefficient against doping and temperature", "of": {"carriers": "holes"}, "method": {"name": "Boltzmann equation at a constant relaxation time, on r²SCAN's bands with spin–orbit coupling", "program": "The DFT code and BoltzTraP2 26.3.1", "known_error": "In our only tests with gaps over 1 eV in r²SCAN, on three oxides and TiCoSb, whose gaps reach 2.2 eV, it fell short of all 14 measured coefficients, typically by a third."}, "notes": ["BoltzTraP2 interpolated the bands from 155 k-points that symmetry leaves distinct, and misses further points near the edges by about 1 meV.", "Each mass is that of one parabolic band with as many holes and the same conductivity or Seebeck coefficient.", "The values without an axis are for grains of all orientations side by side. In so low a symmetry the axes are the conductivity's principal ones, which are found anew at each doping and temperature.", "While one sign of carrier conducts, the coefficient depends on how the relaxation time changes with energy, and not on its length. The second set of values has scattering in proportion to the density of states, which in doped crystals missed measurements by more, nearly always falling short, and sometimes had the wrong sign.", "Doping only moves the Fermi level in the static crystal's bands, which is crude at 10²¹ per cm³. Phonon drag and polarons are left out, and whether the crystal can be so doped or so heated isn't calculated.", "The remaining notes are on the crystal's structure and ground state.", "The gap in r²SCAN is typically 20 to 30% too narrow, by our tests."], "caution": "Some of these results are doubtful; see the notes after them.", "structure": {"cell": {"a": 13.26, "b": 7.738, "c": 8.906, "beta": 133.09}, "sites": [["Sr", "4e", 0, 0.1589, 0.25], ["H", "8f", 0.0269, 0.2384, 0.8618], ["I", "8f", 0.1889, 0.4674, 0.704], ["O", "4e", 0, 0.8338, 0.25], ["O", "8f", 0.0816, 0.3372, 0.0926], ["O", "8f", 0.1437, 0.0667, 0.621], ["O", "8f", 0.183, 0.4132, 0.5001]], "relaxed_in": "r²SCAN", "starting_structure": "a measured one from the Crystallography Open Database"}, "values": {"net_doping_per_cm3": [1e+18, 1e+19, 1e+20, 1e+21], "seebeck_coefficient_microvolt_per_K": {"300 K": [667, 469, 272, 93], "600 K": [736, 538, 340, 147], "900 K": [779, 581, 383, 188]}, "seebeck_coefficient_with_scattering_by_density_of_states_microvolt_per_K": {"300 K": [632, 434, 238, 59], "600 K": [695, 497, 298, 102], "900 K": [735, 537, 338, 140]}, "seebeck_coefficient_by_axis_microvolt_per_K": {"best conducting": {"300 K": [655, 456, 260, 88], "600 K": [731, 533, 335, 146], "900 K": [778, 580, 382, 188]}, "second": {"300 K": [685, 487, 289, 100], "600 K": [743, 545, 346, 148], "900 K": [781, 583, 385, 188]}, "third": {"300 K": [681, 483, 285, 94], "600 K": [738, 540, 342, 145], "900 K": [779, 581, 383, 187]}}, "conductivity_over_relaxation_time_1e18_per_ohm_m_s": {"300 K": [0.0083, 0.083, 0.82, 7.6], "600 K": [0.0067, 0.066, 0.66, 5.7], "900 K": [0.0048, 0.048, 0.47, 4.2]}, "conductivity_over_relaxation_time_by_axis_1e18_per_ohm_m_s": {"best conducting": {"300 K": [0.014, 0.14, 1.4, 12], "600 K": [0.011, 0.11, 1.0, 8.8], "900 K": [0.0075, 0.075, 0.74, 6.5]}, "second": {"300 K": [0.0066, 0.067, 0.68, 7.1], "600 K": [0.0059, 0.059, 0.59, 5.3], "900 K": [0.0044, 0.044, 0.43, 3.8]}, "third": {"300 K": [0.0041, 0.041, 0.42, 4.2], "600 K": [0.0035, 0.035, 0.35, 3.1], "900 K": [0.0025, 0.025, 0.25, 2.2]}}, "fermi_level_below_the_valence_band_top_eV": {"300 K": [-0.14, -0.08, -0.02, 0.08], "600 K": [-0.34, -0.22, -0.1, 0.04], "900 K": [-0.56, -0.38, -0.2, -0.01]}, "conductivity_mass_in_electron_masses": {"300 K": [3.4, 3.4, 3.4, 3.7], "600 K": [4.2, 4.2, 4.3, 4.9], "900 K": [5.9, 5.9, 5.9, 6.7]}, "seebeck_mass_in_electron_masses": {"300 K": [3.8, 3.8, 3.8, 3.3], "600 K": [3.3, 3.3, 3.2, 3.0], "900 K": [3.0, 3.0, 3.0, 2.9]}, "highest_power_factor_over_relaxation_time_1e10_W_per_m_K2_s": {"300 K": 8.2, "600 K": 13, "900 K": 15}, "doping_at_that_power_factor_per_cm3": {"300 K": 4e+20, "600 K": 6e+20, "900 K": 1e+21}, "seebeck_coefficient_at_that_power_factor_microvolt_per_K": {"300 K": 160, "600 K": 184, "900 K": 188}, "gap_of_these_bands_eV": 4.09}, "ground_state": {"method": "r²SCAN", "program": "dft", "energy_above_hull_meV_per_atom": 5, "magnetic_order": "none"}, "notes_on_the_results": {"notes": ["The bands have a gap of 4.09 eV, against a gap of 4.14 eV without spin–orbit coupling.", "Within 0.3 eV of their top, the valence bands have maxima at Γ (one valley), at the zone-boundary point k = (0.5, 0.5, 0) (2 valleys, 0.20 eV lower), at Γ (one valley, 0.21 eV lower) and at Γ (one valley, 0.23 eV lower). Here k is in the reciprocal axes of the conventional cell. Valleys with a barrier of under 15 meV between them count as one.", "The highest power factor is sought among the dopings of 10¹⁷ to 10²¹ per cm³ that give the coefficient the carriers' own sign, and leave the Fermi level within 0.5 eV of the gap. At 900 K it is still rising at one of those limits."]}, "run_times": {"this_property": ["r²SCAN+SOC single point with band energies, 3 runs (24 atoms, 3×3×3 k-mesh): from 16 s (bands at 20 k-points) to 74 s (bands at 136 k-points) on 16 vCPUs (AMD EPYC), summing to 2.0 min.", "BoltzTraP2, band interpolation and Boltzmann transport (24 atoms, 22 bands, 155 irreducible k-points): 6 s on 4 vCPUs (Intel Xeon).", "BoltzTraP2, band interpolation and search for valleys (24 atoms, 22 bands, 155 irreducible k-points): 2 s on 4 vCPUs (Intel Xeon).", "Together these used 32 vCPU-minutes."]}}